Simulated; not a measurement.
{"formula": "Rb3NaU2S6", "space_group": "C2/m", "property": "relaxed structure and formation energy", "method": {"name": "r²SCAN+rVV10", "program": "dft", "known_error": "On compounds of Pa to Cm in our tests, with or without rVV10, it missed over 50 measured formation enthalpies by 0.07 to 0.08 eV per atom and 147 volumes by 2.2% on average. Its competing phases and elements may have used any of our builds. Put on one zero, their energies agreed within 0.13 meV per atom in nine of ten, but about one magnetic run in fifty ended in another state."}, "notes": ["A learned potential took the relaxation's first steps, and DFT finished it. No distortion of lower symmetry was looked for, except any that an order of spins or orbitals brings, so the crystal may be unstable against one.", "The values with spin–orbit coupling rest on a further run, with no atom moved and the spins started along c. All the others leave it out. With Pa to Cm we haven't tested the coupling's effect on the formation energy against measurement, and it can differ much between functionals and between programs.", "The hull is built from a list of measured and predicted phases of these elements, in the same method. Most of those were relaxed by a learned potential and then loosely by DFT, which in a few left the potential's cell as it was.", "In our tests the cohesive energies of Th to Cm missed by up to 1 eV per atom.", "A label such as Rb1 counts that element's sites, in the structure's order.", "The formation energy is relative to bcc Rb, bcc Na, α-U and orthorhombic S₈.", "Our list of phases has no other structure of this formula, so none was compared.", "A partly filled 5f shell has several states in r²SCAN, and a calculation can end in one that is up to 0.1 eV per atom above the lowest, with another gap and another ranking of the magnetic orders.", "The moments on uranium are the spins alone, without the orbital moment, which opposes the spin and is usually as large or larger. The real moments on uranium, and their order, may be quite different, or they may vanish.", "Uranium has no stable isotope, so this crystal is radioactive.", "Its two gaps alone don't show whether spin–orbit coupling has inverted the bands.", "r²SCAN+rVV10 can give a metal moments that are too large, or that the real one lacks, and can choose the wrong order."], "caution": "Some of these results are doubtful; see the notes after them.", "values": {"formation_energy_eV_per_atom": -1.722, "energy_above_hull_meV_per_atom": 0, "cohesive_energy_eV_per_atom": 4.56, "band_gap_eV": 0.0, "states_at_fermi_level_per_eV_per_atom": 0.16, "unenhanced_sommerfeld_coefficient_mJ_per_K2_per_mol_of_atoms": 0.37, "density_g_per_cm3": 4.73, "volume_Å3_per_atom": 27.7, "magnetic_order": "ferromagnetic", "kind_of_order_is_decided_in_this_method": false, "net_moment_μB_per_formula_unit": 4.0, "formation_energy_with_spin_orbit_eV_per_atom": -1.727, "band_gap_with_spin_orbit_eV": 0.13, "dimensions_of_bonding": 3, "is_polar": false, "nearest_neighbours_Å": {"U–S": 2.72, "Na–S": 2.92, "Rb–S": 3.21}, "neighbours": {"Rb1": "6 S (2 at 3.21 and 4 at 3.38 Å) [RbS₆ octahedron, angles 74 to 106°]", "Rb2": "6 S (2 at 3.25, 2 at 3.32 and 2 at 3.38 Å) [RbS₆ octahedron, angles 73 to 109°]", "Na": "6 S (2 at 2.92 and 4 at 2.97 Å) [NaS₆ octahedron, angles 83 to 97°]", "U": "6 S (4 at 2.72 and 2 at 2.73 Å) [US₆ octahedron, angles 81 to 94°]", "S1": "2 U at 2.72 Å, 1 Na at 2.92 Å and 3 Rb (1 at 3.21 and 2 at 3.32 Å)", "S2": "2 U at 2.72 and 2.73 Å, 1 Na at 2.97 Å and 3 Rb (1 at 3.25 and 2 at 3.38 Å)"}, "shortest_distances_of_other_pairs_Å": {"Rb–Rb": 3.84}, "lowest_mixture_of_other_formulas": [{"formula": "Rb2US3", "space_group": "C2/m", "share_of_atoms": 0.75, "formation_energy_eV_per_atom": -1.705, "structure_is_by_analogy": true}, {"formula": "Na2US3", "space_group": "C2/m", "share_of_atoms": 0.25, "formation_energy_eV_per_atom": -1.694, "structure_is_from": "the Materials Project"}], "energy_above_that_mixture_meV_per_atom": -20}, "structure": {"cell": {"a": 7.122, "b": 12.323, "c": 7.932, "beta": 107.24}, "sites": [["Rb", "2a", 0, 0, 0], ["Rb", "4g", 0, 0.3441, 0], ["Na", "2d", 0, 0.5, 0.5], ["U", "4h", 0, 0.1673, 0.5], ["S", "4i", 0.2068, 0, 0.6915], ["S", "8j", 0.2455, 0.32, 0.697]], "relaxed_in": "r²SCAN+rVV10", "before_relaxation": {"source": "a calculated one from the Alexandria database", "space_group": "C2/m", "cell": {"a": 7.183, "b": 12.437, "c": 8.003, "beta": 107.33}, "sites": [["Rb", "2a", 0, 0, 0], ["Rb", "4g", 0, 0.3427, 0], ["Na", "2d", 0, 0.5, 0.5], ["U", "4h", 0, 0.1673, 0.5], ["S", "4i", 0.2036, 0, 0.6896], ["S", "8j", 0.2456, 0.319, 0.6936]]}}, "notes_on_the_results": {"notes": ["The states at the Fermi level are averaged over about 0.1 eV. Its bands overlap so little that this average may be what gives it most of them, so they and the Sommerfeld coefficient are only rough.", "Through its 6 S, Na shares edges with 6 U. Through its 6 S, U shares edges with 3 Na and 3 U. That count leaves out Rb.", "The relaxed crystal is itself among the listed phases, one from Alexandria.", "The magnetic order is undecided, since the lowest states are too close to rank with confidence.", "Any gap is under 0.05 eV, as the valence and conduction bands touch or nearly do. r²SCAN puts the filled 5f levels of uranium too high and the empty ones too low, which can close a gap, and then makes its magnetic order unreliable.", "Its bands, in r²SCAN+rVV10, touch or overlap only slightly, and that functional can close a real gap."]}, "run_times": {"relaxation_and_ground_state": ["The learned potential PET-OMat, first guess at the structure, which DFT may not use (12 atoms): 13 s on 4 vCPUs (AMD EPYC).", "r²SCAN+rVV10 single point (12 atoms, 30 k-points, spin-polarised): 39 s on 4 vCPUs (Intel Xeon).", "r²SCAN+rVV10 single point, 15 runs: from 13 s (24 atoms, 80 k-points, spin-polarised, light settings) to 2.5 min (48 atoms, 48 k-points, spin-polarised, light settings) on 16 vCPUs, summing to 15 min.", "r²SCAN+rVV10 relaxation, 4 runs (spin-polarised): from 74 s (12 atoms, 294 k-points, 2 steps) to 8.8 min (24 atoms, 147 k-points, 2 steps) on 16 vCPUs, summing to 15 min.", "r²SCAN+rVV10 single point, 4 runs (spin-polarised, light settings): from 20 s (12 atoms, 180 k-points) to 75 s (24 atoms, 96 k-points) on 16 vCPUs, summing to 3.0 min.", "r²SCAN+rVV10 single point with band energies, 2 runs (12 atoms, 294 k-points, bands at 218 k-points, spin-polarised): 35 to 82 s each on 16 vCPUs.", "r²SCAN+rVV10 single point with band energies, 3 runs (12 atoms, 294 k-points, spin-polarised): from 81 s (bands at 218 k-points) to 2.5 min (bands at 45 k-points) on 16 vCPUs, summing to 6.0 min.", "r²SCAN+rVV10 single point with density of states (12 atoms, 63 k-points, 504-point k-mesh for the density of states, spin-polarised): 51 s on 16 vCPUs (Intel Xeon).", "r²SCAN+rVV10+SOC single point with density of states (12 atoms, 63 k-points, 504-point k-mesh for the density of states): 6.3 min on 16 vCPUs (Intel Xeon).", "r²SCAN+rVV10+SOC single point with band energies, 2 runs (12 atoms, 63 k-points): 48 s (bands at 17 k-points) and 1.7 min (with a search for the band edges over many further k-points) on 16 vCPUs (Intel Xeon).", "Together these used 13 vCPU-hours."]}}